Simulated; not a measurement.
{"formula": "Ir2PdZn6", "space_group": "P-31m", "property": "plasma frequency and Fermi velocity", "method": {"name": "r²SCAN", "program": "The DFT code and BoltzTraP2 26.3.1", "known_error": "In our tests on 28 metals, its plasma frequencies missed the measured ones by 13% in the median and were mostly too high, most of all in the magnets Fe and FeSn, at 1.7 and 2.6 times the measured."}, "notes": ["BoltzTraP2 interpolated the bands from 553 irreducible k-points. The sums over the Fermi surface are at 300 K, without spin–orbit coupling. The plasma frequency is Drude's, unscreened. All electrons are taken to have one mean free path λ, which isn't calculated. Correlations that make electrons heavier are left out."], "values": {"plasma_frequency_eV": 5.14, "rms_fermi_velocity_1e5_m_per_s": 7.24, "resistivity_times_mean_free_path_1e-16_ohm_m2": 14.0, "lowest_plasma_frequency_eV": 5.11, "highest_plasma_frequency_eV": 5.16, "resistivity_times_mean_free_path_along_best_axis_1e-16_ohm_m2": 12.2, "resistivity_times_mean_free_path_along_worst_axis_1e-16_ohm_m2": 15.1}, "structure": {"cell": {"a": 7.161, "c": 2.77}, "sites": [["Ir", "2c", "1/3", "2/3", 0], ["Pd", "1a", 0, 0, 0], ["Zn", "6k", 0.335, 0, 0.4401]], "relaxed_in": "r²SCAN", "starting_structure": "a calculated one from the Alexandria database"}, "ground_state": {"method": "r²SCAN", "program": "dft", "energy_above_hull_meV_per_atom": 82, "magnetic_order": "none"}, "notes_on_the_results": {"notes": ["The plasma frequency is 5.16 eV in the ab plane and 5.11 along c, with a root mean square of 5.14. On their own k-mesh, these sums have 0.26 states per eV and atom at the Fermi level.", "The resistivity times λ is 15.1 × 10⁻¹⁶ Ω m² in the ab plane and 12.2 along c, with a harmonic mean of 14.0."]}, "run_times": {"this_property": ["r²SCAN single point with band energies (9 atoms, 375 k-points, bands at 88 k-points): 21 s on 4 vCPUs (Intel Xeon).", "r²SCAN single point with band energies, 4 runs (9 atoms, 375 k-points): from 7 s to 19 s (both of those: bands at 320 k-points) on 16 vCPUs, summing to 46 s.", "BoltzTraP2, band interpolation and Boltzmann transport, 3 runs (9 atoms, 6 bands): from 11 s (553 irreducible k-points) to 12 s (233 irreducible k-points) on 4 vCPUs (AMD EPYC), summing to 35 s.", "Together these used 16 vCPU-minutes."]}}